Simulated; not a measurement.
{"formula": "BaAl2O(BO3)2", "space_group": "R32", "property": "point defect", "of": {"defect": "K on Ba's site"}, "method": {"name": "DD-RSH-CAM supercell at one k-point, with the atoms held where r²SCAN left them after a search in PBEsol, and corrected for its size", "program": "VASP 6.6.1, with our DFT code for the band gap and the permittivities, and pydefect 0.10.1 for the correction", "known_error": "Four deep acceptors' levels were 0.4 to 1.2 eV deeper than measured."}, "notes": ["Charges from +1 to −1 were calculated, in a supercell of 48 atoms whose images lie 10.0 Å apart. There, at one mean-value k-point, away from Γ, VASP relaxed eight defect structures with PBEsol, and then, with r²SCAN, the best at each charge that the defect held. A relaxation stops, often at its first step in the second functional, once it is predicted to gain under 4 meV more in the first or 8 meV in the second, and that gain is counted. One that runs out of steps may have up to 50 meV left. The size correction (after Kumagai and Oba) uses a static permittivity of 4.9 to 6.2 by axis.", "Only the nearest neighbours are listed, so longer bonds may be left out.", "In our tests on nine oxides of Zn, Cd or main-group metals, DD-RSH-CAM's gap was always wider than the measured one, by 0.7 eV on average. So this gap may be too wide, and levels may lie nearer one edge or both than is given.", "The remaining notes are on the crystal's structure and ground state.", "The gap in r²SCAN is typically 20 to 30% too narrow, by our tests."], "caution": "Some of these results are doubtful; see the notes after them.", "structure": {"cell": {"a": 5.022, "c": 24.519}, "sites": [["Ba", "3a", 0, 0, 0], ["Al", "6c", 0, 0, 0.4315], ["B", "6c", 0, 0, 0.2632], ["O", "3b", 0, 0, 0.5], ["O", "18f", 0.0269, 0.5748, 0.9328]], "relaxed_in": "r²SCAN", "starting_structure": "a calculated one from the Materials Project"}, "values": {"host_band_gap_eV": 9.25, "stable_charges": [0, -1], "further_charges_may_be_stable": true, "transition_levels": [{"charges": "0/-1", "above_valence_band_eV": 2.47, "below_conduction_band_eV": 6.78}]}, "ground_state": {"method": "r²SCAN", "program": "our DFT code", "energy_above_hull_meV_per_atom": 18, "magnetic_order": "none"}, "notes_on_the_results": {"notes": ["VASP then ran DD-RSH-CAM on two of the defect's structures and on the perfect cell, with the atoms held. Those are the states that were stable in r²SCAN or might become so, and the hybrid hasn't tested any other charge. The valence-band top is the perfect cell's highest level, moved by r²SCAN's step from its k-point to the true top, and the gap of 9.2 eV is DD-RSH-CAM's by our DFT code. DD-RSH-CAM's share of exact exchange falls from 100% at short range to 42% at long range, which is the inverse of the crystal's electronic permittivity, and is half way between at 0.4 Å.", "As the Fermi level rises through the gap, the defect's charge goes from 0 to −1. (0/−1) lies 2.47 eV above the valence-band top and 6.78 eV below the conduction-band bottom. No positive state was found to be stable in the gap (but no starting structure put a second hole into the first one's distortion).", "Counting from the valence-band top, the study from r²SCAN's energies, in HSE06's gap of 6.4 eV, has (0/−1) at 1.52 eV. That puts (0/−1) 4.86 eV below HSE06's conduction-band bottom. That study's energy at a charge of 0 isn't plain r²SCAN's, whose self-interaction tends to spread a carrier. The trapped hole's energy is taken from its orbital, as calculated in the same structure without that carrier.", "At a charge of −1, it has 12 O at 2.78 to 3.34 Å and 6 B at 3.38 Å, where Ba had 12 O at 2.75 to 3.27 Å and 6 B at 3.37 Å. At a charge of 0, with one unpaired electron and 78% of the atoms' spin on one O, it has 12 O at 2.74 to 3.38 Å and 1 B at 3.25 Å, where Ba had 12 O at 2.75 to 3.27 Å and 1 B at 3.37 Å.", "At a charge of 0, DD-RSH-CAM leaves a force of 2.5 eV/Å, net of any in the perfect cell, on an atom, so that state might gain up to some tenths of an eV by relaxing. With self-interaction taken out, the study in r²SCAN traps a hole 1.52 eV from the valence-band top, at a charge of 0. Methods can differ by half an eV or more on such a carrier, even on one structure."]}, "run_times": {"this_property": ["Our DFT code, r²SCAN DFPT permittivity and Born charges with their ground state (12 atoms, 64 k-points, further k-points of its own for the field's response): 9 s on 16 vCPUs (AMD EPYC).", "Our DFT code, RPA@r²SCAN dielectric matrix at one q-point with its ground state (12 atoms, 4 k-points, 745 empty bands, 150 eV screening cutoff): 13 s on 16 vCPUs (AMD EPYC).", "Our DFT code, DD-RSH-CAM single point (12 atoms, 32 k-points): 20 s on 16 vCPUs (AMD EPYC).", "Our DFT code, DD-RSH-CAM's screened stand-in single point with band energies (12 atoms, 32 k-points, bands at 1 k-point): 25 s on 16 vCPUs (AMD EPYC).", "Our DFT code, r²SCAN single point (12 atoms, 64 k-points): 7 s on 4 vCPUs (AMD EPYC).", "Our DFT code, HSE06 single point with band energies (12 atoms, 32 k-points, bands at 1 k-point): 22 s on 16 vCPUs (AMD EPYC).", "Our DFT code, r²SCAN single point with band energies (12 atoms, 108 k-points, bands at 4 k-points): 10 s on 4 vCPUs (AMD EPYC).", "Our DFT code, r²SCAN DFPT Γ-point phonons, permittivity and Born charges with their ground state (12 atoms, 64 k-points, further k-points of its own for the field's response): 19 s on 16 vCPUs (AMD EPYC).", "pydefect, finite-size charge corrections, 19 runs: 2 to 4 s each on 4 vCPUs, summing to 50 s.", "Its runs, timed or not, include those on the perfect crystal, and the semilocal search for the defect's structures."]}}